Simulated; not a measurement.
{"formula": "KBa2CoO4", "space_group": "I4/mmm", "property": "effective masses", "method": {"name": "r²SCAN+U without spin–orbit coupling or phonons, as the bare bands' conductivity masses, averaged over each edge's carriers at 300 K", "program": "The DFT code and BoltzTraP2 26.3.1"}, "notes": ["A carrier's mass is the harmonic mean over directions.", "The distance to the next band is the least at one k-point, among the states within 0.1 eV of the edge.", "The masses are averaged over magnetic domains.", "The moments are held in their order, which a real crystal may have lost at 300 K. Another order, even of nearly the same energy, can halve or double a heavy mass.", "Values are capped at 50 mₑ. A heavier mass is only rough, and the interpolation's noise can make it far too light.", "These masses can depend strongly on the U, and with the same U two codes differed by a quarter in one of our tests. Real carriers in such a crystal may hop as small polarons, which are left out.", "The remaining notes are on the crystal's structure and ground state.", "In our tests on oxides, the gap in r²SCAN with a U missed measured ones by 0.5 eV on average, and was about as often too wide as too narrow.", "r²SCAN+U can choose the wrong magnetic order, or give one to a crystal that really has none."], "caution": "Some of these results are doubtful; see the notes after them.", "values": {"electron_mass_mₑ": 27, "electron_masses_by_direction_mₑ": {"in the ab plane": 21, "along c": "over 50"}, "electron_density_of_states_mass_mₑ": 28, "effective_density_of_conduction_states_at_300_K_per_cm3": 3.6e+21, "distance_to_the_next_conduction_band_of_its_spin_eV": 0.0, "hole_mass_mₑ": 3.8, "hole_masses_by_direction_mₑ": {"in the ab plane": 4.0, "along c": 3.5}, "hole_density_of_states_mass_mₑ": 3.2, "effective_density_of_valence_states_at_300_K_per_cm3": 1.4e+20, "distance_to_the_next_valence_band_of_its_spin_eV": 0.43}, "structure": {"cell": {"a": 6.191, "c": 7.089}, "sites": [["K", "2a", 0, 0, 0], ["Ba", "4d", 0, 0.5, 0.25], ["Co", "2b", 0, 0, 0.5], ["O", "8h", 0.2891, 0.2891, 0]], "relaxed_in": "r²SCAN+U (U = 2.3 eV on Co)", "starting_structure": "a calculated one from the Alexandria database"}, "ground_state": {"method": "r²SCAN+U", "program": "dft", "energy_above_hull_meV_per_atom": 29, "magnetic_order": "antiferromagnetic", "kind_of_order_is_decided_in_this_method": false}, "notes_on_the_results": {"notes": ["Electrons: 20.9 mₑ in the ab plane and 72 along c, with a harmonic mean of 27.3. Their density-of-states mass, with all bands and valleys, is 27.6 mₑ. At the edge's own wavevector, the next band of its spin lies 0.04 eV higher. Among the states within 0.1 eV of the edge, that vertical distance falls to zero.", "The magnetic cell is twice as large as the crystal's primitive cell. That folds the bands, so the next band can be the same one, brought from another wavevector.", "The remaining notes are on the crystal's structure and ground state.", "The crystal's relaxation moved far from the starting structure.", "The crystal's relaxation began in space group I-42m with 8 atoms in the primitive cell, and ended within 0.03 Å of the higher symmetry of space group I4/mmm.", "The magnetic order is undecided, since the lowest states are too close to rank with confidence.", "The gap depends on the order: in r²SCAN+U and on the same k-points, another state, with a net moment of 2.0 μB per formula unit, has a gap that is 0.30 eV narrower."], "on_the_method": {"known_error": "We have no test on magnets or on bands as narrow as its electrons' and holes', whose masses depend strongly on the functional and the U, and whose real carriers often hop as small polarons."}}, "run_times": {"this_property": ["r²SCAN+U single point with band energies, 5 runs (16 atoms, 180 k-points, spin-polarised): from 8 s (bands at 1 k-point) to 73 s (bands at 320 k-points) on 16 vCPUs, summing to 4.1 min.", "BoltzTraP2, band interpolation and Boltzmann transport (16 atoms, 12 bands, 320 irreducible k-points): 5 s on 4 vCPUs (Intel Xeon).", "Together these used 66 vCPU-minutes."]}}